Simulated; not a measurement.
{"formula": "SrZrO3", "space_group": "P4/mbm", "property": "orbital make-up of the electronic states", "method": {"name": "r²SCAN, with Löwdin's projections of the states", "program": "our DFT code", "known_error": "In our tests on 61 crystals, our DFT code and VASP agreed within 0.05 eV on a centre and 1 point on a share nine times in ten, but another choice of orbitals often changes a share by 10 to 60% of itself, and typically moves a centre by 0.1 eV, or by 0.3 for an early metal's d and 0.7 for a metal's p."}, "notes": ["Our DFT code projects the states on free atoms' orbitals, made orthogonal by Löwdin's method, and our own script averages over energy, so counts and shares are approximate.", "A shell's centre is the mean energy of the middle 80% of its filled states, over all its element's atoms, and its marks are the means around their 10% and 90% points. Its count includes its share of the bonds, so a formally empty shell has one too.", "What a shell has below the lowest energy that is counted, as in the 2s bands of N, O and F, is left out, so its count can be short.", "Energies are from the valence-band top, and states are counted down to −12 eV. A shell may have gaps between its marks, so its centre is a mean and needn't be a level. Weight in a distant band can pull a mark far out, and the centre too.", "The shares of the highest filled and the lowest empty state are means over any states that are degenerate with them. Those within 0.3 eV can differ, since a flatter band nearby can outweigh that state.", "The rest of the states lies in shells that aren't named, such as most elements' outer s, or in no orbital, as between the atoms. Most metals' empty p shells aren't projected on, so their neighbours' counts and shares take in part of that weight.", "The empty d shell of Sr is projected on for the shares, and not for the counts.", "The d shell of Sr is wide enough to take in part of the neighbours' states, so its weight in the filled states can be too high.", "The remaining notes are on the crystal's structure and ground state.", "The gap in r²SCAN is typically 20 to 30% too narrow, by our tests."], "values": {"filled_shells": {"Zr 4d": {"electrons_per_atom": 1.8, "centre_eV": -2.79, "lower_mark_eV": -3.7, "upper_mark_eV": -1.5}, "O 2p": {"electrons_per_atom": 5.1, "centre_eV": -1.71, "lower_mark_eV": -3.3, "upper_mark_eV": -0.4}}, "shares_within_0.3_eV_of_the_valence_band_top_percent": {"O 2p": 97, "Sr 4d": 2, "the rest": 2}, "shares_within_0.3_eV_of_the_conduction_band_bottom_percent": {"Zr 4d": 84, "Sr 4d": 13, "O 2p": 2, "the rest": 1}, "shares_of_the_highest_filled_state_percent": {"O 2p": 99, "the rest": 1}, "shares_of_the_lowest_empty_state_percent": {"Zr 4d": 85, "Sr 4d": 14}}, "structure": {"cell": {"a": 5.775, "c": 4.185}, "sites": [["Sr", "2c", 0, 0.5, 0.5], ["Zr", "2a", 0, 0, 0], ["O", "2b", 0, 0, 0.5], ["O", "4g", 0.1941, 0.6941, 0]], "relaxed_in": "r²SCAN", "starting_structure": "a calculated one from the Materials Project"}, "ground_state": {"method": "r²SCAN", "program": "our DFT code", "energy_above_hull_meV_per_atom": 17, "magnetic_order": "none"}, "notes_on_the_results": {"notes": ["The remaining notes are on the crystal's structure and ground state.", "The crystal lies 17 meV per atom above another structure of this formula, a measured one (COD 1528398) in space group Pnma."]}, "run_times": {"this_property": ["Our DFT code, r²SCAN single point with density of states, 2 runs (10 atoms, 150 k-points, 1,300-point k-mesh for the density of states): 8 to 9 s each on 16 vCPUs (AMD EPYC).", "Of these, the runs added for the analysis of the shells (methods run: r²SCAN) used 2.1 vCPU-minutes.", "Of these, the runs added for the analysis of the band edges (methods run: r²SCAN) used 2.4 vCPU-minutes.", "A calculation may also rest on runs that weren't added for it."]}}